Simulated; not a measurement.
{"formula": "Sr2VMoO6", "space_group": "P2/m", "property": "Bader charges", "method": {"name": "r²SCAN+U (U = 1 eV on V and 2.7 eV on Mo), with Bader's analysis of the density", "program": "our DFT code", "known_error": "In our tests on over 100 crystals, our DFT code's and VASP's mean charges of an element differed by 0.01 e in the median, and by about 0.3 e at most, in perchlorates, where our DFT code's match a calculation with all the electrons."}, "notes": ["Sites are numbered by element in the order of the structure's list, and are given only where an element's atoms differ by 0.05 e or more.", "A Bader charge is not an oxidation state: in a salt it's usually smaller, and in an alloy it also counts how the atoms share the space.", "Our own script averages the atoms' charges, and gives any maximum of the density on a bond between two like atoms of a non-metal or metalloid to those atoms.", "The remaining notes are on the crystal's structure and ground state.", "In r²SCAN+U, our DFT code puts Mo₂O₃, of which our lists have no measured sample, 0.2 eV per Mo below a mixture of Mo and MoO₂, with the metal at its fitted energy. VASP, whose U acts on other orbitals, puts it 0.1 eV above. So the energy of a reaction in which trivalent Mo changes its valence is unsure by a few tenths of an eV per Mo, which can bear on the energy above the hull.", "The gap in r²SCAN+U may be too narrow, but a U on Mo or W can also open a gap in a crystal that is really a metal.", "r²SCAN+U can choose the wrong magnetic order, or give one to a crystal that really has none.", "With a U, an order of the d orbitals can distort a crystal far more than it really does."], "caution": "The crystal's structure or ground state is in some doubt; see the notes after the results.", "structure": {"cell": {"a": 5.544, "b": 3.973, "c": 5.547, "beta": 90.92}, "sites": [["Sr", "1a", 0, 0, 0], ["Sr", "1g", 0.5, 0, 0.5], ["V", "1e", 0.5, 0.5, 0], ["Mo", "1f", 0, 0.5, 0.5], ["O", "1c", 0, 0, 0.5], ["O", "1d", 0.5, 0, 0], ["O", "2n", 0.2398, 0.5, 0.2339], ["O", "2n", 0.256, 0.5, 0.7306]], "relaxed_in": "r²SCAN+U (U = 1 eV on V and 2.7 eV on Mo)", "starting_structure": "a calculated one from the Materials Project"}, "values": {"mean_charges_e": {"Sr": 1.64, "V": 2.03, "Mo": 2.55, "O": -1.31}, "charges_of_unlike_sites_e": {"O1": -1.31, "O2": -1.36, "O3": -1.33, "O4": -1.27}, "mean_basin_volumes_Å3": {"Sr": 15.7, "V": 7.4, "Mo": 9.1, "O": 12.4}}, "ground_state": {"method": "r²SCAN+U", "program": "our DFT code", "energy_above_hull_meV_per_atom": 18, "magnetic_order": "antiferromagnetic"}, "notes_on_the_results": {"notes": ["The remaining notes are on the crystal's structure and ground state.", "The crystal's relaxation began in space group Cmmm with 20 atoms in the primitive cell, and didn't keep that symmetry.", "Another structure of this formula, one built by analogy with a form of Sr₂MnMoO₆, in space group I4/m, lies 10 meV per atom below the crystal.", "The lowest calculated mixture of competing phases rests on the fitted energy of Mo, with which that metal's compounds are usually off by 0.1 eV for each of its atoms, and seldom by over 0.3. Alloys and other metal-rich compounds of Mo are left out in r²SCAN+U, and one of them might lower the mixture.", "Against the structure on which the magnetic orders were first compared, the lowest one's relaxation strains the crystal by up to 1.2% and shifts atoms by up to 0.11 Å."]}, "run_times": {"this_property": ["Our DFT code, r²SCAN+U single point with Bader charges (40 atoms, 96 k-points, spin-polarised): 2.0 min on 16 vCPUs (Intel Xeon)."]}}